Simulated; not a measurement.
{"formula": "Tl3Sc2US6", "space_group": "C2/m", "property": "refractive index and optical absorption", "method": {"name": "r²SCAN by independent particles, moved to HSE06's gap, without excitons, local fields, phonons or spin–orbit coupling", "program": "dft", "known_error": "We have no test on magnets, and in our tests on 54 other crystals with direct gaps over 1.2 eV, it missed the refractive index measured below the gap by 3% on average."}, "notes": ["Spin–orbit coupling, which is left out, splits a partly filled f shell, and may change the gap and this spectrum markedly.", "The onsets share the error of HSE06's gap. We have no test on such magnets, and in our tests on four magnetic dioxides of actinides HSE06 missed the measured gap by 0.3 eV on average.", "The remaining notes are on the crystal's structure and ground state.", "A partly filled 5f shell has several states in r²SCAN, and a calculation can end in one that is up to 0.1 eV per atom above the lowest, with another gap and another ranking of the magnetic orders.", "The ground state's moments on uranium are the spins alone, without the orbital moments that spin–orbit coupling brings. The real moments on uranium, and their order, may be quite different, or they may vanish.", "r²SCAN puts the filled 5f levels of uranium too high and the empty ones too low, so the real gap may be much wider than r²SCAN's.", "The ground state's two gaps alone don't show whether spin–orbit coupling has inverted the bands.", "With spin–orbit coupling a gap in r²SCAN is usually too narrow, unless the bands are inverted, so it needn't be nearer the real one than the gap without.", "r²SCAN can choose the wrong magnetic order, or give one to a crystal that really has none."], "caution": "Some of these results are doubtful; see the notes after them.", "values": {"refractive_index_at_long_wavelengths": 3.07, "electronic_permittivity": 9.42, "refractive_index_at_589_nm": 2.51, "refractive_index_at_589_nm_by_polarisation": {"along b": 2.28, "at 7° from a": 2.5, "nearly perpendicular to the ab plane": 2.74}, "birefringence_at_long_wavelengths": 0.103, "birefringence_at_589_nm": 0.458, "abbe_number": null, "onset_of_direct_absorption_at_1_per_μm_eV": 1.08, "onset_above_band_gap_eV": 0.15, "onset_of_direct_absorption_at_10_per_μm_eV": 1.19, "direct_absorption_at_589_nm_per_μm": 4.9, "efficiency_of_an_ideal_solar_cell_0.5_μm_thick_by_direct_absorption_percent": 26.2}, "structure": {"cell": {"a": 6.756, "b": 11.679, "c": 7.856, "beta": 106.6}, "sites": [["Tl", "2a", 0, 0, 0], ["Tl", "4g", 0, 0.3355, 0], ["Sc", "4h", 0, 0.1665, 0.5], ["U", "2d", 0, 0.5, 0.5], ["S", "4i", 0.2118, 0, 0.6899], ["S", "8j", 0.24, 0.3242, 0.6931]], "relaxed_in": "r²SCAN", "starting_structure": "a calculated one from the Alexandria database"}, "ground_state": {"method": "r²SCAN", "program": "dft", "energy_above_hull_meV_per_atom": 23, "magnetic_order": "antiferromagnetic"}, "notes_on_the_results": {"notes": ["Every transition is moved up by 0.49 eV, which makes the least direct gap 0.94 eV, as in HSE06. That is also its band gap, to within 0.02 eV.", "The transition across r²SCAN's least direct gap is forbidden or nearly so: its Kane energy 2|p|²/m is under 0.01 eV. The first transition at that point whose mean Kane energy is 1 eV or more lies 2.97 eV higher.", "The polarisations' onsets lie close together: their spread, from where one reaches 1 per μm to where all do, is 0.04 eV.", "Up to 8 eV, the mean ε₂, smoothed by 0.1 eV, has peaks of 9.8 at 1.3 eV and 12 at 4.8 eV.", "Light of 589 nm lies above the direct gap, so the index there is the real part of a complex one, which we haven't tested and which can change fast with the wavelength. The mean index rises by 0.5166 from 656 to 486 nm, for an Abbe number of 2.9, which doesn't count, since the crystal absorbs at or near those wavelengths.", "Sunlight (AM1.5G) offers 51.9 mA/cm² above the band gap of 0.93 eV, of which a film 500 nm thick on a mirror, with no reflection at its front, absorbs 44.8. With only the radiative loss of a perfect absorber with that gap, a film's efficiency would be 26.2%. That is as uncertain as the absorption near the edge.", "The shift exceeds the gap that it corrects, so the strength of the absorption near the edge is uncertain. Where that absorption is strong, the index is uncertain too, even at long wavelengths. In a magnet one shift for all transitions is crude, and those within an ion's own shell, which colour many such crystals, are missing. With Tl and uranium, spin–orbit coupling could lower the edge by anything from almost nothing to about 1.2 eV, and no value from this spectrum is corrected for that. If p, d or f levels of Tl and uranium form a band edge, spin–orbit coupling mixes them, which can brighten a weak or forbidden transition, though not one that parity forbids. r²SCAN misplaces the f levels of uranium, so the transitions from or to them are unreliable."]}, "run_times": {"this_property": ["HSE06 single point with band energies (24 atoms, 12 k-points, bands at 3 k-points, spin-polarised): 24 min on 16 vCPUs (Intel Xeon).", "HSE06 single point with band energies (24 atoms, 12 k-points, bands at 3 k-points, spin-polarised): 7.2 min on 32 vCPUs (Intel Xeon).", "PBEsol+U single point, 2 runs (24 atoms, 9 k-points, spin-polarised): 35 s to 1.7 min each on 4 vCPUs (Intel Xeon).", "PBEsol+U search for the lowest filling of the orbitals (24 atoms, 9 k-points, spin-polarised, light settings): 47 s on 4 vCPUs (Intel Xeon).", "r²SCAN single point with independent-particle optics, 2 runs (24 atoms, 80 k-points, spin-polarised): 2.5 min (1 k-point for the optics, 74 empty bands) and 1.9 h (152 empty bands, k·p interpolation between the k-points) on 16 vCPUs (Intel Xeon).", "Together these used 41 vCPU-hours."]}}